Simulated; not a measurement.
{"formula": "Cr3C2", "space_group": "R-3c", "property": "a calculation that gave no result", "of": {"calculation": "magnetocrystalline anisotropy", "settings": {"functional": "r2SCAN", "self-consistent": false}}, "method": {"name": "magnetocrystalline anisotropy, for the crystal as relaxed in r²SCAN", "program": "dft"}, "notes": ["The remaining notes are on the crystal's structure and ground state.", "r²SCAN puts the magnetic metals Cr, Fe and Co too low in energy beside many of their compounds, so one that has been made can seem unstable, most of all where that element is among its competing phases.", "r²SCAN can give a metal moments that are too large, or that the real one lacks, and can choose the wrong order."], "caution": "The crystal's structure or ground state is in some doubt; see the notes after the results.", "structure": {"cell": {"a": 4.958, "c": 13.79}, "sites": [["Cr", "18e", 0.3155, 0, 0.25], ["C", "12c", 0, 0, 0.156]], "relaxed_in": "r²SCAN", "starting_structure": "a calculated one from the Alexandria database"}, "ground_state": {"method": "r²SCAN", "program": "dft", "energy_above_hull_meV_per_atom": 51, "magnetic_order": "antiferromagnetic"}, "notes_on_the_results": {"notes": ["The anisotropy is not settled, since the spins' response to spin–orbit coupling comes out unstable. An unstable response may be the method's fault, or the calculated collinear order may be no minimum.", "The remaining notes are on the crystal's structure and ground state.", "The crystal lies 51 meV per atom above another structure of this formula, a measured one (COD 9009906) in space group Pnma.", "In its magnetic order, a distortion strains the crystal by up to 1.7% and shifts atoms by up to 0.02 Å, which is averaged out in the structure that is given."]}, "run_times": {"this_calculation": ["r²SCAN single point with force-theorem magnetic anisotropy, stopped by an error, 3 runs (20 atoms, 200 k-points, spin-polarised): 44 s to 2.8 min each on 16 vCPUs, summing to 5.0 min."]}}